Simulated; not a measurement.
{"formula": "Hf2TiS6", "space_group": "C2/m", "property": "lattice thermal conductivity", "of": {"temperature_K": 300}, "method": {"name": "the phonons' Boltzmann equation with three-phonon, four-phonon and isotope scattering, and wave-like tunnelling between branches, on forces from r²SCAN+rVV10", "program": "The DFT code, phono3py 4.13 and FourPhonon 1.3, with our own scripts for the force constants", "known_error": "In our test of r²SCAN+rVV10 near 300 K on 14 crystals of layers or chains, and none of molecules, it was typically a factor of 1.4 from the measured value, and mostly too high."}, "notes": ["Hf and Ti are ordered here on sites with like surroundings, over which a real sample may mix them at random. The conductivity is the ordered model's. Scattering by disorder is left out, so the disordered alloy's may be several times lower, above all where it mixes unlike masses.", "The conductivity is a mean over directions, for the perfect lattice as it is at 0 K, whether or not that survives to this temperature.", "The force constants were fitted to the forces in 158 randomly displaced supercells, with Born charges found by perturbation theory with r²SCAN.", "Across weak bonds the value is the least sure: in three layered crystals, other random supercells moved it by 11 to 24%, and the ratio of the best direction to the worst by up to 37%.", "The strongest bonds set the cubic forces' share, which says little of a loosely held atom.", "The carriers' medians are weighted by the heat that each mode carries, and that of the free path needn't be the product of the other two. These medians follow whichever modes still carry the heat, so more scattering can raise them.", "The carriers' speed along a direction is only its part that way, and the figures that name no direction are of the mean.", "Branches are counted from the lowest at each wavevector.", "The phonons' mesh has 1,050 wavevectors, and a listed mode's share of the heat is that of all its equivalent wavevectors together. The modes nearest Γ also stand for the longer waves that the mesh misses, so their shares, and those of the lowest frequencies, depend on the mesh.", "Tunnelling between branches is in the conductivity, and is left out of the shares of the heat and of the medians.", "Wavevectors q are in the reciprocal axes of the conventional cell.", "The values leave out spin–orbit coupling."], "caution": "Some of these results are doubtful; see the notes after them.", "values": {"conductivity_W_per_m_K": 4.3, "conductivity_by_axis_W_per_m_K": {"a": 2.5, "b": 5.9, "c": 3.6}, "principal_conductivities_W_per_m_K": [1.8, 5.1, 5.9], "isotopically_pure_conductivity_W_per_m_K": 4.3, "conductivity_in_100_nm_grains_W_per_m_K": 2.6, "conductivity_by_axis_within_one_100_nm_grain_W_per_m_K": {"a": 1.3, "b": 4.3, "c": 1.8}, "frequency_below_which_heat_is_carried_in_100_nm_grains_cm-1": {"50%": 47, "90%": 136}, "percent_of_heat_by_the_lowest_three_branches_in_100_nm_grains": 59, "lattice_thermal_diffusivity_mm2_per_s": 2.4, "isochoric_heat_capacity_MJ_per_m3_K": 1.74, "heat_carriers": {"median_free_path_nm": 60, "median_speed_km_per_s": 2.6, "median_lifetime_ps": 26, "percent_of_heat_capacity_that_carries_half_the_heat": 0.86}, "heat_carriers_along_the_best_direction": {"median_speed_km_per_s": 2.2, "median_lifetime_ps": 9.4, "percent_of_heat_capacity_that_carries_half_the_heat": 1.1}, "heat_carriers_along_the_worst_direction": {"median_speed_km_per_s": 1.7, "median_lifetime_ps": 57, "percent_of_heat_capacity_that_carries_half_the_heat": 0.13}, "frequency_below_which_heat_is_carried_cm-1": {"50%": 35, "90%": 116}, "percent_of_heat_by_frequency_cm-1": {"0 to 20": 16, "20 to 40": 43, "40 to 60": 16, "60 to 80": 6, "80 to 100": 6, "100 to 120": 5, "120 to 140": 4, "140 to 160": 2, "over 160": 4}, "percent_of_heat_by_branch": {"1": 29, "2": 22, "3": 23, "4": 6, "5": 2, "6": 7, "7 to 27": 11}, "modes_that_carry_the_most_heat": [{"branch": 3, "at": "q = (1/5, 0, 0)", "equivalent_wavevectors": 2, "frequency_cm-1": 20, "speed_km_per_s": 5.1, "lifetime_ps": 140, "percent_of_heat": 6.0}, {"branch": 3, "at": "q = (0, 0, 1/7)", "equivalent_wavevectors": 2, "frequency_cm-1": 29, "speed_km_per_s": 5.3, "lifetime_ps": 50, "percent_of_heat": 2.6}, {"branch": 2, "at": "q = (1/5, 0, −1/7)", "equivalent_wavevectors": 2, "frequency_cm-1": 13, "speed_km_per_s": 3.3, "lifetime_ps": 120, "percent_of_heat": 2.4}, {"branch": 2, "at": "q = (0, 1/15, 0)", "equivalent_wavevectors": 2, "frequency_cm-1": 21, "speed_km_per_s": 3.2, "lifetime_ps": 80, "percent_of_heat": 1.8}, {"branch": 3, "at": "q = (1/5, 0, −1/7)", "equivalent_wavevectors": 2, "frequency_cm-1": 18, "speed_km_per_s": 2.6, "lifetime_ps": 130, "percent_of_heat": 1.6}, {"branch": 1, "at": "q = (1/5, 0, 0)", "equivalent_wavevectors": 2, "frequency_cm-1": 11, "speed_km_per_s": 2.3, "lifetime_ps": 180, "percent_of_heat": 1.6}, {"branch": 2, "at": "q = (1/5, 1/15, 0)", "equivalent_wavevectors": 4, "frequency_cm-1": 24, "speed_km_per_s": 3.0, "lifetime_ps": 51, "percent_of_heat": 1.6}, {"branch": 2, "at": "q = (1/5, 0, 0)", "equivalent_wavevectors": 2, "frequency_cm-1": 14, "speed_km_per_s": 3.1, "lifetime_ps": 86, "percent_of_heat": 1.3}], "heat_capacity_weighted_anharmonic_linewidth_percent_of_frequency": 6.0, "cubic_forces_at_classical_thermal_displacements_percent_of_harmonic": 17, "four_phonon_percent_of_heat_carrying_phonons_scattering": 13, "tunnelling_percent_of_conductivity": 6}, "structure": {"cell": {"a": 13.21, "b": 3.564, "c": 8.495, "beta": 105.65}, "sites": [["Hf", "4i", 0.3342, 0, 0.6719], ["Ti", "2a", 0, 0, 0], ["S", "4i", 0.0262, 0, 0.2949], ["S", "4i", 0.306, 0, 0.3623], ["S", "4i", 0.3689, 0, 0.9778]], "relaxed_in": "r²SCAN+rVV10", "starting_structure": "a calculated one from the Alexandria database"}, "ground_state": {"method": "r²SCAN+rVV10", "program": "dft", "energy_above_hull_meV_per_atom": 14, "magnetic_order": "none"}, "notes_on_the_results": {"notes": ["The direction of the lowest principal value lies 27° from a.", "The conductivity would be 19% higher without four-phonon scattering, and 2% lower in the relaxation-time approximation.", "Our own correction for the longest sound waves, which phono3py's mesh samples poorly, gives 12% of the conductivity.", "The grains' walls are taken to scatter every phonon. The conductivity in grains includes 0.25 W/(m K) of tunnelling, which was calculated again with the walls' scattering added to the modes' widths. The values by axis within one grain include tunnelling.", "Tunnelling isn't calculated again for the mean values without four-phonon scattering and with one isotope of each element, but is held at 0.25 W/(m K).", "By the fitted force constants, the lowest optical mode at Γ is 50 cm⁻¹, moving the atoms mostly along b, with 89% of its kinetic energy on Ti; and the lowest mode of the waves that double the cell, at q = (1, 0, 1/2), is 25 cm⁻¹, moving the atoms mostly along b, with 61% of its kinetic energy on Hf, 27% on S and 11% on Ti. Under 40 cm⁻¹ the fit can be off by tens of cm⁻¹, and can hide a weak instability. A mode can be low because its atoms are heavy, so these shares needn't show which atom is held most loosely.", "At 300 K its phonons are strongly damped. Heat then also shifts their frequencies, which is left out, and can change the value by a third or more.", "A separate calculation of its harmonic spectrum, by frozen waves, found no imaginary mode at its own wavevectors.", "The remaining notes are on the crystal's structure and ground state.", "At its size, the gap in r²SCAN+rVV10 is typically 20 to 40% too narrow, by our tests, and can be under half the real one."]}, "run_times": {"this_property": ["Drawing of randomly displaced supercells: 2 s on 4 vCPUs (AMD EPYC).", "r²SCAN+rVV10 single point, 132 runs: from 6 s (27 atoms, 12 k-points) to 29 s (45 atoms, 24 k-points) on 16 vCPUs, summing to 25 min.", "r²SCAN+rVV10 single point, 30 runs (27 atoms): from 14 s (2×2×2 k-mesh) to 23 s (10 k-points) on 4 vCPUs (AMD EPYC), summing to 9.3 min.", "r²SCAN DFPT permittivity and Born charges with their ground state (9 atoms, 225 k-points, further k-points of its own for the field's response): 39 s on 16 vCPUs (AMD EPYC).", "phono3py and FourPhonon, phonon Boltzmann transport with three-phonon scattering and randomly sampled four-phonon processes, after a fit of force constants to given forces (9 atoms, 1,050 three-phonon q-points): 6.5 min on 16 vCPUs (AMD EPYC).", "Together these used 9.3 vCPU-hours."]}}